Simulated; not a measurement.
{"property": "core-level binding energies and their shifts (XPS)", "surface": "bare Rh(111)", "species": "SiH2I2 (diiodosilane), after a reaction on the surface. It is split into SiH (bonded to the surface's Rh), H (bonded to the surface's Rh) and 2 × I (bonded to the surface's Rh). Within the adsorbate 1 Si–H and 2 I–Si bonds opened.", "structure_from": "r²SCAN+rVV10 in our DFT code relaxed it, after a search with a learned potential. That search was for the whole adsorbate and met this product on the way, so other products may lie lower, and the barrier to it wasn't calculated. In that functional it lies at -6.05 eV from the clean slab and the free adsorbate.", "series": ["Core levels of the products of the adsorption of the disubstituted silanes, SiH2X2, on bare Rh(111), changing the group X", "Core levels of the products of the adsorption of SiH2I2 on the close-packed faces of bare metals, changing the metal"], "slab": "The slab was cut from the bulk crystal, with 4 atomic layers. The lowest 2 are held at the bulk's places. Here its cell has 64 Rh, Si, 2 H and 2 I in all, on 0.99 nm², which makes 1.01 of the added species per nm².", "definition": "A binding energy is the energy that takes one electron out of that atom's core shell, with the other electrons relaxed and the nuclei held, as in the main line of an X-ray photoelectron spectrum (XPS). It counts from the Fermi level. For a shift from a gas, the clean face's work function is added. A shift is this line less the other, so that a positive one is a higher binding energy. Its initial-state part is the change in the depth of the shell's Kohn–Sham level without a hole, and its final-state part is the rest, which is negative where the hole is better screened. Satellites, multiplets and vibrations are left out.", "method": "Plane-wave PAW DFT in VASP 6.6.1, in r²SCAN, RPBE and PBEsol, all on that one structure, with a cutoff of 450 eV, real-space projectors, Gaussian smearing of 0.15 eV, a Γ-centred 3×3 mesh, and the Coulomb kernel cut off across the vacuum. The PAW files are Rh, Si_GW, H and I. Each energy is the difference of two self-consistent total energies, with and without the hole (ΔSCF). The hole is spherical and has no spin, and the rest of the core is frozen. The runs have no spin. The electron goes to the Fermi level. Our own classical correction, for a charge and its mirror image with the calculated dipole, takes out the repulsion of the hole's periodic images. Charges are Bader's, from critic2, and count the hole's own. They're only a rough guide to a shift, since a hole makes its atom's basin swell, and the border between two atoms of one element moves easily. So a species' gain of Bader electrons overstates what the hole draws from the slab, most of all where its atom is bonded to the surface. A bond here is a distance within about 0.4 Å of the sum of two covalent radii. For H that is 0.3 Å, so a line's fragment may be named without an H that bridges to the surface.", "scale": "The calculation gives only differences, so each functional is made to match one measured line of each element, which no shift depends on: Si 2p3/2 at 107.1 eV in SiH4 gas (our estimate from the 107.3 eV that Ozaki et al., 2016 give for Si 2p, which we take for the doublet's centre); I 3d5/2 at 627.56 eV in HI gas (as given by Beach, 1985); Rh 3d5/2 at 307.2 eV from the Fermi level in rhodium (as given by the X-Ray Data Booklet).", "known_errors": "Our lab check was on faces of metals, clean and with atoms or small molecules. r²SCAN missed 19 measured shifts of the substrate's own top atoms by 0.07 eV on average, or 20% of their mean size (RPBE by 0.06 eV and PBEsol by 0.06 eV), and by 0.1 at most, and had the right sign in 15 of the 15 of 0.2 eV or more. It missed 34 binding energies by 0.20 eV on average, or 0.05% (RPBE by 0.26 eV and PBEsol by 0.27 eV), and by 0.7 at most. In a change of those from one species or surface to another it missed by 0.29 eV, or 23% of the changes' mean size. That met our own marks. It had no case like this one, with such a species on this sort of substrate, so these values' errors may be larger. On the molecules by which we chose the PAW files, r²SCAN's shifts differed on average from those of all-electron PySCF, whose whole core relaxes, by 0.18 eV for Si (7%; 6 molecules; 0.11 eV in the final-state part alone) and 0.05 eV for I (1%; 3 molecules; 0.32 eV in the final-state part alone). No all-electron calculation has tested the frozen core of Rh. In tests on Al, Cu or Ru, a line moved by 0.02 eV on average and 0.07 at most with the holes twice as far apart, at the same coverage (6 holes, in PBEsol); by 0.01 eV on average and 0.02 at most with a finer k-mesh (6 holes, in PBEsol); by 0.04 eV on average and 0.14 at most with a cutoff of 600 eV and exact projectors (6 holes, in r²SCAN). At the top of a tall species the holes' distance moved one by 0.11 eV. No thicker slab of a metal was tested. No shift of a surface species from a free molecule was checked against measurements, and such a one also has the error of the face's vacuum level. The lines are for this coverage, and include the field of the species in the other cells. In three PBEsol tests outside metals, a quarter of the coverage moved a line by 0.14 to 0.37 eV, or 14 to 27% of the species' change to the vacuum level. A line also depends on its structure: bonds 0.02 Å shorter moved one molecule's Hf 4f by 0.22 eV.", "substrate": {"about": "Its own lines are of a hole in a supercell of 64 atoms of the bulk crystal, at the slab's calculated lattice. The scales' crystals have lattices of their own, so even a pure metal's line can differ a little from the one that sets its scale.", "binding_energy_eV": {"Rh 3d5/2": {"r²SCAN": 307.22, "RPBE": 307.22, "PBEsol": 307.22}}, "clean_face's_work_function_eV": {"r²SCAN": 5.14, "RPBE": 4.97, "PBEsol": 5.29}, "work_function_with_the_species_in_r²SCAN_eV": 4.56}, "lines": [{"line": "Si 2p3/2", "atom": "Si1", "which_is": "Si in SiH, bonded to H, and to 3 Rh of the surface", "atoms_like_it_with_itself": 1, "bond_lengths_ang": {"H": [1.49], "surface Rh": [2.27, 2.28, 2.29]}, "height_over_the_clean_face's_outermost_heavy_atom_ang": 1.7, "binding_energy_eV": {"r²SCAN": 99.04, "RPBE": 99.13, "PBEsol": 99.23}, "shifts": [{"from": "free SiH2I2's Si bonded to 2 H and 2 I", "eV": {"r²SCAN": -3.85, "RPBE": -3.75, "PBEsol": -3.45}, "initial-state_part_in_r²SCAN_eV": -0.79, "final-state_part_in_r²SCAN_eV": -3.06}], "in_r²SCAN": {"bader_charge_without_and_with_the_hole_e": [1.63, 0.43], "species'_gain_of_bader_electrons_with_the_hole": 1.88, "correction_for_the_hole's_images_already_included_eV": 0.0}}, {"line": "I 3d5/2", "atom": "I2", "which_is": "I, bonded to 3 Rh of the surface", "atoms_like_it_with_itself": 2, "bond_lengths_ang": {"surface Rh": [2.64, 2.67, 2.68]}, "height_over_the_clean_face's_outermost_heavy_atom_ang": 2.2, "binding_energy_eV": {"r²SCAN": 619.71, "RPBE": 619.78, "PBEsol": 619.79}, "shifts": [{"from": "free SiH2I2's I bonded to Si", "eV": {"r²SCAN": -1.79, "RPBE": -1.84, "PBEsol": -1.57}, "initial-state_part_in_r²SCAN_eV": 1.4, "final-state_part_in_r²SCAN_eV": -3.19}], "in_r²SCAN": {"bader_charge_without_and_with_the_hole_e": [-0.07, 0.11], "species'_gain_of_bader_electrons_with_the_hole": 0.87, "correction_for_the_hole's_images_already_included_eV": 0.0}}, {"line": "Rh 3d5/2", "atom": "Rh3", "which_is": "surface Rh bonded to H and 9 Rh, and to Si of the species", "atoms_like_it_with_itself": 1, "bond_lengths_ang": {"H": [1.78], "Rh": "2.65 to 2.78", "species Si": [2.28]}, "height_over_the_clean_face's_outermost_heavy_atom_ang": 0.1, "binding_energy_eV": {"r²SCAN": 307.07, "RPBE": 307.05, "PBEsol": 307.01}, "shifts": [{"from": "the substrate's own line", "eV": {"r²SCAN": -0.15, "RPBE": -0.17, "PBEsol": -0.21}, "initial-state_part_in_r²SCAN_eV": -0.4, "final-state_part_in_r²SCAN_eV": 0.25}], "in_r²SCAN": {"bader_charge_without_and_with_the_hole_e": [-0.32, -0.36], "correction_for_the_hole's_images_already_included_eV": 0.0}}, {"line": "Rh 3d5/2", "atom": "Rh4", "which_is": "surface Rh bonded to H and 9 Rh", "atoms_like_it_with_itself": 2, "bond_lengths_ang": {"H": [1.87], "Rh": "2.65 to 2.71"}, "height_over_the_clean_face's_outermost_heavy_atom_ang": 0.0, "binding_energy_eV": {"r²SCAN": 306.73, "RPBE": 306.74, "PBEsol": 306.73}, "shifts": [{"from": "the substrate's own line", "eV": {"r²SCAN": -0.49, "RPBE": -0.48, "PBEsol": -0.49}, "initial-state_part_in_r²SCAN_eV": -0.54, "final-state_part_in_r²SCAN_eV": 0.05}], "in_r²SCAN": {"bader_charge_without_and_with_the_hole_e": [0.01, -0.11], "range_of_the_like_atoms'_initial-state_shifts_from_this_one_eV": [0.0, 0.11], "correction_for_the_hole's_images_already_included_eV": 0.0}}, {"line": "Rh 3d5/2", "atom": "Rh5", "which_is": "surface Rh bonded to 9 Rh, and to Si of the species", "atoms_like_it_with_itself": 2, "bond_lengths_ang": {"Rh": "2.66 to 2.78", "species Si": [2.29]}, "height_over_the_clean_face's_outermost_heavy_atom_ang": 0.1, "binding_energy_eV": {"r²SCAN": 306.82, "RPBE": 306.81, "PBEsol": 306.79}, "shifts": [{"from": "the substrate's own line", "eV": {"r²SCAN": -0.4, "RPBE": -0.41, "PBEsol": -0.43}, "initial-state_part_in_r²SCAN_eV": -0.6, "final-state_part_in_r²SCAN_eV": 0.2}], "in_r²SCAN": {"bader_charge_without_and_with_the_hole_e": [-0.33, -0.37], "range_of_the_like_atoms'_initial-state_shifts_from_this_one_eV": [0.0, 0.19], "correction_for_the_hole's_images_already_included_eV": 0.0}}, {"line": "Rh 3d5/2", "atom": "Rh6", "which_is": "surface Rh bonded to 9 Rh, and to I of the species", "atoms_like_it_with_itself": 6, "bond_lengths_ang": {"Rh": "2.62 to 2.77", "species I": [2.66]}, "height_over_the_clean_face's_outermost_heavy_atom_ang": 0.0, "binding_energy_eV": {"r²SCAN": 306.93, "RPBE": 306.92, "PBEsol": 306.92}, "shifts": [{"from": "the substrate's own line", "eV": {"r²SCAN": -0.29, "RPBE": -0.3, "PBEsol": -0.29}, "initial-state_part_in_r²SCAN_eV": -0.39, "final-state_part_in_r²SCAN_eV": 0.1}], "in_r²SCAN": {"bader_charge_without_and_with_the_hole_e": [-0.03, -0.14], "range_of_the_like_atoms'_initial-state_shifts_from_this_one_eV": [-0.05, 0.03], "correction_for_the_hole's_images_already_included_eV": 0.0}}], "agreement_of_the_functionals": {"shifts_whose_sign_they_agree_on": 6, "shifts_whose_sign_they_disagree_on": 0, "their_mean_span": "0.13 eV, or 11% of the shifts' mean size"}, "clean_face's_top_atoms'_binding_energies_in_r²SCAN_eV": ["Rh bonded to 9 Rh, 0.0 Å deep: 306.79", "Rh bonded to 12 Rh, 2.2 Å deep: 307.41"], "structure": {"about": "In Å, with z along the outward normal. The atoms with lines are numbered, and the rest of the species and the slab's nearest atoms follow.", "cell_ang": [[10.714, 0.0, 0.0], [-5.357, 9.279, 0.0], [0.0, 0.0, 20.0]], "atoms": ["Si1 0.00 0.00 0.00", "I2 -4.13 0.82 0.48", "Rh3 -0.04 1.63 -1.59", "Rh4 1.28 3.92 -1.67", "Rh5 -1.42 -0.75 -1.63", "Rh6 -2.78 -3.04 -1.65", "H -0.03 -0.02 1.49", "I -1.43 -3.88 0.48", "H -0.07 3.13 -0.64", "Rh 1.37 -0.77 -1.64", "Rh -4.08 -0.77 -1.65", "Rh -4.05 -2.28 -3.82", "Rh -5.46 1.60 -1.66", "Rh -1.40 -5.42 -1.67", "Rh -5.43 -3.05 -1.70", "Rh -0.05 4.67 -3.85", "Rh 2.63 4.68 -3.84", "Rh -2.72 0.04 -3.84", "Rh -1.38 -2.28 -3.83", "Rh 1.29 2.35 -3.84", "Rh -2.73 1.61 -1.66", "Rh 2.64 1.58 -1.70", "Rh -0.01 -3.05 -1.65", "Rh -1.42 3.94 -1.67", "Rh -0.06 0.04 -3.83", "Rh -1.40 2.34 -3.82"]}, "run_times": ["the ground state of a slab in VASP, in PBEsol and then RPBE and then r²SCAN (69 atoms): 2,278 s on 16 vCPUs (AMD EPYC).", "a core hole of a slab in VASP, in PBEsol and then RPBE and then r²SCAN, 6 runs (69 atoms): 1,483 to 2,830 s each on 16 vCPUs (AMD EPYC, Intel Xeon)."]}